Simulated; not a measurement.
{"material": "amorphous Lu₀.₆Hf₀.₄O₁.₇ on GaN", "family": "amorphous insulators on GaN and silicon carbide", "design": {"channel": "GaN", "host": "Lu", "guest": "Hf", "share": 0.4, "nitrogen": 0}, "what": "one periodic stack of amorphous Lu₀.₆Hf₀.₄O₁.₇ and GaN(0001), with two interfaces", "formula": "Ga120Hf16Lu24H18N120O77", "method": "Quenched from the melt with the learned potential PET-MAD, and partly relaxed in r²SCAN with the channel's inner planes held. The barriers use this stack's line-up, HSE06 edges for the channel, and dielectric-dependent PBE0 edges for the vibrating glass. The channel is two mirrored halves, whose backs are capped with hydrogen and face each other across a gap.", "check_against_measurements": {"summary": "Barriers for holes were compared with 18 photoemission values from three groups, mostly of simple oxides on GaN. A change of insulator within one group's values was 0.63 eV off, against 1.03 eV for predicting no change, but among the metal oxides alone it was hardly better than predicting no change. Barriers for electrons failed the same check (1.6 eV off, no better than no change), and oxynitrides, the interface's own dipole and the other properties are unchecked.", "properties": {"barrier for holes": {"bar": "missed, with an error in a change of 0.63 eV, where 0.5 was allowed and predicting no change gives 1.03", "least_change_taken_as_resolved": "0.65 eV"}}, "failed": {"barrier for electrons": "an error in a change of 1.63 eV, against a bar of 0.50 and 1.60 for predicting no change"}}, "known_limit": "Against 12 measured cases on GaN and SiC, ten of this method's conduction edges were within about 0.8 eV, as often high as low. MgO's was about 3 eV too low, and that of an oxide of Al and Ti 1.5 eV too high. So a change in the barrier for electrons between insulators was no better than predicting none.", "caveats": ["By our own rule, a cell is partly crystallised if its cations' strongest Bragg peak is over half a perfect crystal's. Glassy ones have 0.15 to 0.4 of it, and some lie between.", "The hybrid's gaps of these glasses can miss those of real films by about 2 eV either way. Silica's is 9.9 eV against a measured 8.9 (Afanas'ev and Stesmans, 2000), and MgO's barriers on GaN are 2.3 eV for holes and 0.1 for electrons, against a measured 1.2 and 2.8 (Supardan and colleagues, 2019)."], "quench_ps": 13.8, "partly_crystallised": false, "strongest_bragg_peak_of_the_cations": 0.278, "barriers_ev": {"electrons": 1.756, "holes": 1.091}, "r2scan_gap_at_one_k_point_ev": 2.363, "largest_force_left_ev_angstrom": 0.08, "structure_from_learned_potential": {"lattice_angstrom": [[9.567, 5.524, 0.0], [-9.567, 5.524, 0.0], [0.0, 0.0, 44.948]], "sites_fractional": [["Ga", 0.9971, 0.5035, 0.6216], ["Ga", 0.161, 0.8357, 0.6238], ["Ga", 0.9946, 0.0055, 0.6252], ["Ga", 0.162, 0.333, 0.6232], ["Ga", 0.3285, 0.6681, 0.6238], ["Ga", 0.3281, 0.1697, 0.6241], ["Ga", 0.4966, 0.5046, 0.6256], ["Ga", 0.6629, 0.8391, 0.6241], ["Ga", 0.4938, 0.0041, 0.6238], ["Ga", 0.6607, 0.3367, 0.6243], ["Ga", 0.8271, 0.6703, 0.6238], ["Ga", 0.8255, 0.1736, 0.624], ["N", 0.1643, 0.6713, 0.6094], ["N", 0.3273, 0.0034, 0.6097], ["N", 0.1625, 0.1674, 0.6097], ["N", 0.33, 0.5014, 0.6102], ["N", 0.4956, 0.8368, 0.6103], ["N", 0.4944, 0.3369, 0.6107], ["N", 0.661, 0.6711, 0.61], ["N", 0.8284, 0.0056, 0.6105], ["N", 0.6584, 0.17, 0.6094], ["N", 0.8283, 0.5036, 0.6098], ["N", 0.9944, 0.8379, 0.6104], ["N", 0.9961, 0.3344, 0.6092], ["Ga", 0.1669, 0.6676, 0.566], ["Ga", 0.3326, 0.0005, 0.5664], ["Ga", 0.1661, 0.1663, 0.5663], ["Ga", 0.3335, 0.5002, 0.5666], ["Ga", 0.4997, 0.8338, 0.5666], ["Ga", 0.4993, 0.3339, 0.5668], ["Ga", 0.6657, 0.667, 0.5665], ["Ga", 0.8329, 0.0007, 0.5668], ["Ga", 0.6656, 0.167, 0.5662], ["Ga", 0.8322, 0.5004, 0.5663], ["Ga", 0.9993, 0.8342, 0.5667], ["Ga", 0.9996, 0.3329, 0.566], ["N", 0.0, 0.5, 0.5522], ["N", 0.1667, 0.8333, 0.5522], ["N", 0.0, 0.0, 0.5522], ["N", 0.1667, 0.3333, 0.5522], ["N", 0.3333, 0.6667, 0.5522], ["N", 0.3333, 0.1667, 0.5522], ["N", 0.5, 0.5, 0.5522], ["N", 0.6667, 0.8333, 0.5522], ["N", 0.5, 0.0, 0.5522], ["N", 0.6667, 0.3333, 0.5522], ["N", 0.8333, 0.6667, 0.5522], ["N", 0.8333, 0.1667, 0.5522], ["Ga", 0.0, 0.5, 0.5087], ["Ga", 0.1667, 0.8333, 0.5087], ["Ga", 0.0, 0.0, 0.5087], ["Ga", 0.1667, 0.3333, 0.5087], ["Ga", 0.3333, 0.6667, 0.5087], ["Ga", 0.3333, 0.1667, 0.5087], ["Ga", 0.5, 0.5, 0.5087], ["Ga", 0.6667, 0.8333, 0.5087], ["Ga", 0.5, 0.0, 0.5087], ["Ga", 0.6667, 0.3333, 0.5087], ["Ga", 0.8333, 0.6667, 0.5087], ["Ga", 0.8333, 0.1667, 0.5087], ["N", 0.1667, 0.6667, 0.4944], ["N", 0.3333, 1.0, 0.4944], ["N", 0.1667, 0.1667, 0.4944], ["N", 0.3333, 0.5, 0.4944], ["N", 0.5, 0.8333, 0.4944], ["N", 0.5, 0.3333, 0.4944], ["N", 0.6667, 0.6667, 0.4944], ["N", 0.8333, 1.0, 0.4944], ["N", 0.6667, 0.1667, 0.4944], ["N", 0.8333, 0.5, 0.4944], ["N", 0.0, 0.8333, 0.4944], ["N", 1.0, 0.3333, 0.4944], ["Ga", 0.1667, 0.6667, 0.4509], ["Ga", 0.3333, 1.0, 0.4509], ["Ga", 0.1667, 0.1667, 0.4509], ["Ga", 0.3333, 0.5, 0.4509], ["Ga", 0.5, 0.8333, 0.4509], ["Ga", 0.5, 0.3333, 0.4509], ["Ga", 0.6667, 0.6667, 0.4509], ["Ga", 0.8333, 1.0, 0.4509], ["Ga", 0.6667, 0.1667, 0.4509], ["Ga", 0.8333, 0.5, 0.4509], ["Ga", 0.0, 0.8333, 0.4509], ["Ga", 1.0, 0.3333, 0.4509], ["N", 0.0, 0.5, 0.4366], ["N", 0.1667, 0.8333, 0.4366], ["N", 0.0, 0.0, 0.4366], ["N", 0.1667, 0.3333, 0.4366], ["N", 0.3333, 0.6667, 0.4366], ["N", 0.3333, 0.1667, 0.4366], ["N", 0.5, 0.5, 0.4366], ["N", 0.6667, 0.8333, 0.4366], ["N", 0.5, 0.0, 0.4366], ["N", 0.6667, 0.3333, 0.4366], ["N", 0.8333, 0.6667, 0.4366], ["N", 0.8333, 0.1667, 0.4366], ["Ga", 0.0, 0.5, 0.3931], ["Ga", 0.1667, 0.8333, 0.3931], ["Ga", 0.0, 0.0, 0.3931], ["Ga", 0.1667, 0.3333, 0.3931], ["Ga", 0.3333, 0.6667, 0.3931], ["Ga", 0.3333, 0.1667, 0.3931], ["Ga", 0.5, 0.5, 0.3931], ["Ga", 0.6667, 0.8333, 0.3931], ["Ga", 0.5, 0.0, 0.3931], ["Ga", 0.6667, 0.3333, 0.3931], ["Ga", 0.8333, 0.6667, 0.3931], ["Ga", 0.8333, 0.1667, 0.3931], ["N", 0.1667, 0.6667, 0.3789], ["N", 0.3333, 1.0, 0.3789], ["N", 0.1667, 0.1667, 0.3789], ["N", 0.3333, 0.5, 0.3789], ["N", 0.5, 0.8333, 0.3789], ["N", 0.5, 0.3333, 0.3789], ["N", 0.6667, 0.6667, 0.3789], ["N", 0.8333, 1.0, 0.3789], ["N", 0.6667, 0.1667, 0.3789], ["N", 0.8333, 0.5, 0.3789], ["N", 0.0, 0.8333, 0.3789], ["N", 1.0, 0.3333, 0.3789], ["H", 0.3333, 1.0, 0.3562], ["H", 0.1667, 0.1667, 0.3562], ["H", 0.3333, 0.5, 0.3562], ["H", 0.5, 0.8333, 0.3562], ["H", 0.6667, 0.6667, 0.3562], ["H", 0.6667, 0.1667, 0.3562], ["H", 0.8333, 0.5, 0.3562], ["H", 0.0, 0.8333, 0.3562], ["H", 1.0, 0.3333, 0.3562], ["Ga", 0.0004, 0.4989, 0.0044], ["Ga", 0.1784, 0.8361, 0.9972], ["Ga", 0.0032, 0.0021, 0.999], ["Ga", 0.1677, 0.3358, 0.9993], ["Ga", 0.3416, 0.67, 0.9989], ["Ga", 0.3338, 0.1657, 0.0014], ["Ga", 0.5027, 0.5029, 0.0008], ["Ga", 0.6717, 0.8316, 0.9995], ["Ga", 0.5071, 0.0019, 0.0001], ["Ga", 0.6661, 0.3319, 0.0033], ["Ga", 0.8372, 0.6653, 0.0011], ["Ga", 0.8393, 0.1682, 0.0005], ["N", 0.1735, 0.6691, 0.0134], ["N", 0.3396, 0.0009, 0.0143], ["N", 0.1662, 0.1681, 0.0138], ["N", 0.3344, 0.5015, 0.0137], ["N", 0.5057, 0.8334, 0.0138], ["N", 0.4989, 0.3346, 0.0151], ["N", 0.6711, 0.6664, 0.0148], ["N", 0.8362, 0.9986, 0.0139], ["N", 0.6719, 0.1668, 0.0148], ["N", 0.8334, 0.5002, 0.0162], ["N", 0.0084, 0.8358, 0.0122], ["N", 0.0025, 0.3323, 0.0157], ["Ga", 0.1689, 0.6684, 0.0575], ["Ga", 0.334, 0.9997, 0.0576], ["Ga", 0.1661, 0.1669, 0.0575], ["Ga", 0.3331, 0.5003, 0.0575], ["Ga", 0.5008, 0.8331, 0.0575], ["Ga", 0.4994, 0.3337, 0.0583], ["Ga", 0.6671, 0.6667, 0.058], ["Ga", 0.8337, 0.9995, 0.0575], ["Ga", 0.6674, 0.1661, 0.0581], ["Ga", 0.833, 0.5004, 0.059], ["Ga", 0.002, 0.8343, 0.0569], ["Ga", 0.0003, 0.3323, 0.0585], ["N", 0.0, 0.5, 0.072], ["N", 0.1667, 0.8333, 0.072], ["N", 0.0, 0.0, 0.072], ["N", 0.1667, 0.3333, 0.072], ["N", 0.3333, 0.6667, 0.072], ["N", 0.3333, 0.1667, 0.072], ["N", 0.5, 0.5, 0.072], ["N", 0.6667, 0.8333, 0.072], ["N", 0.5, 0.0, 0.072], ["N", 0.6667, 0.3333, 0.072], ["N", 0.8333, 0.6667, 0.072], ["N", 0.8333, 0.1667, 0.072], ["Ga", 0.0, 0.5, 0.1156], ["Ga", 0.1667, 0.8333, 0.1156], ["Ga", 0.0, 0.0, 0.1156], ["Ga", 0.1667, 0.3333, 0.1156], ["Ga", 0.3333, 0.6667, 0.1156], ["Ga", 0.3333, 0.1667, 0.1156], ["Ga", 0.5, 0.5, 0.1156], ["Ga", 0.6667, 0.8333, 0.1156], ["Ga", 0.5, 0.0, 0.1156], ["Ga", 0.6667, 0.3333, 0.1156], ["Ga", 0.8333, 0.6667, 0.1156], ["Ga", 0.8333, 0.1667, 0.1156], ["N", 0.1667, 0.6667, 0.1298], ["N", 0.3333, 1.0, 0.1298], ["N", 0.1667, 0.1667, 0.1298], ["N", 0.3333, 0.5, 0.1298], ["N", 0.5, 0.8333, 0.1298], ["N", 0.5, 0.3333, 0.1298], ["N", 0.6667, 0.6667, 0.1298], ["N", 0.8333, 1.0, 0.1298], ["N", 0.6667, 0.1667, 0.1298], ["N", 0.8333, 0.5, 0.1298], ["N", 0.0, 0.8333, 0.1298], ["N", 1.0, 0.3333, 0.1298], ["Ga", 0.1667, 0.6667, 0.1733], ["Ga", 0.3333, 1.0, 0.1733], ["Ga", 0.1667, 0.1667, 0.1733], ["Ga", 0.3333, 0.5, 0.1733], ["Ga", 0.5, 0.8333, 0.1733], ["Ga", 0.5, 0.3333, 0.1733], ["Ga", 0.6667, 0.6667, 0.1733], ["Ga", 0.8333, 1.0, 0.1733], ["Ga", 0.6667, 0.1667, 0.1733], ["Ga", 0.8333, 0.5, 0.1733], ["Ga", 0.0, 0.8333, 0.1733], ["Ga", 1.0, 0.3333, 0.1733], ["N", 0.0, 0.5, 0.1876], ["N", 0.1667, 0.8333, 0.1876], ["N", 0.0, 0.0, 0.1876], ["N", 0.1667, 0.3333, 0.1876], ["N", 0.3333, 0.6667, 0.1876], ["N", 0.3333, 0.1667, 0.1876], ["N", 0.5, 0.5, 0.1876], ["N", 0.6667, 0.8333, 0.1876], ["N", 0.5, 0.0, 0.1876], ["N", 0.6667, 0.3333, 0.1876], ["N", 0.8333, 0.6667, 0.1876], ["N", 0.8333, 0.1667, 0.1876], ["Ga", 0.0, 0.5, 0.2311], ["Ga", 0.1667, 0.8333, 0.2311], ["Ga", 0.0, 0.0, 0.2311], ["Ga", 0.1667, 0.3333, 0.2311], ["Ga", 0.3333, 0.6667, 0.2311], ["Ga", 0.3333, 0.1667, 0.2311], ["Ga", 0.5, 0.5, 0.2311], ["Ga", 0.6667, 0.8333, 0.2311], ["Ga", 0.5, 0.0, 0.2311], ["Ga", 0.6667, 0.3333, 0.2311], ["Ga", 0.8333, 0.6667, 0.2311], ["Ga", 0.8333, 0.1667, 0.2311], ["N", 0.1667, 0.6667, 0.2454], ["N", 0.3333, 1.0, 0.2454], ["N", 0.1667, 0.1667, 0.2454], ["N", 0.3333, 0.5, 0.2454], ["N", 0.5, 0.8333, 0.2454], ["N", 0.5, 0.3333, 0.2454], ["N", 0.6667, 0.6667, 0.2454], ["N", 0.8333, 1.0, 0.2454], ["N", 0.6667, 0.1667, 0.2454], ["N", 0.8333, 0.5, 0.2454], ["N", 0.0, 0.8333, 0.2454], ["N", 1.0, 0.3333, 0.2454], ["H", 0.3333, 1.0, 0.2681], ["H", 0.1667, 0.1667, 0.2681], ["H", 0.3333, 0.5, 0.2681], ["H", 0.5, 0.8333, 0.2681], ["H", 0.6667, 0.6667, 0.2681], ["H", 0.6667, 0.1667, 0.2681], ["H", 0.8333, 0.5, 0.2681], ["H", 0.0, 0.8333, 0.2681], ["H", 1.0, 0.3333, 0.2681], ["Hf", 0.6949, 0.0812, 0.9286], ["Lu", 0.5686, 0.1333, 0.7504], ["O", 0.6844, 0.8051, 0.9589], ["Lu", 0.9836, 0.9586, 0.7495], ["O", 0.1539, 0.8455, 0.6649], ["O", 0.4066, 0.505, 0.8991], ["O", 0.6467, 0.9981, 0.7234], ["O", 0.7034, 0.7304, 0.8438], ["Lu", 0.5122, 0.352, 0.697], ["Lu", 0.5434, 0.5923, 0.8119], ["O", 0.8164, 0.688, 0.6648], ["O", 0.0128, 0.1362, 0.725], ["O", 0.5699, 0.9708, 0.7822], ["O", 0.6611, 0.3482, 0.6656], ["O", 0.4162, 0.6503, 0.8368], ["O", 0.726, 0.3393, 0.7295], ["Hf", 0.0233, 0.2004, 0.9277], ["O", 0.6633, 0.5465, 0.722], ["O", 0.5262, 0.7084, 0.7203], ["O", 0.0934, 0.5679, 0.8503], ["Hf", 0.7281, 0.9017, 0.8688], ["O", 0.0654, 0.0165, 0.7946], ["O", 0.552, 0.8463, 0.9116], ["Lu", 0.1891, 0.0165, 0.9289], ["Lu", 0.4904, 0.3334, 0.9375], ["O", 0.7872, 0.2839, 0.9146], ["O", 0.3965, 0.1055, 0.783], ["O", 0.3283, 0.902, 0.8438], ["O", 0.5334, 0.0518, 0.9031], ["O", 0.8817, 0.2499, 0.8388], ["Lu", 0.3147, 0.2941, 0.8712], ["O", 0.5178, 0.518, 0.6669], ["Lu", 0.1044, 0.7444, 0.8785], ["O", 0.7995, 0.1888, 0.6641], ["Lu", 0.8832, 0.8359, 0.8149], ["Hf", 0.6613, 0.6853, 0.6916], ["O", 0.0726, 0.3693, 0.9023], ["O", 0.7041, 0.7358, 0.9022], ["O", 0.0009, 0.999, 0.9558], ["O", 0.6581, 0.8493, 0.6665], ["O", 0.9833, 0.7591, 0.7475], ["Hf", 0.1613, 0.1795, 0.6933], ["O", 0.4692, 0.6852, 0.7785], ["O", 0.622, 0.9583, 0.8416], ["O", 0.4132, 0.2101, 0.8984], ["O", 0.1524, 0.1639, 0.9054], ["Lu", 0.0366, 0.1975, 0.816], ["O", 0.2639, 0.6875, 0.9016], ["Hf", 0.8239, 0.4676, 0.9369], ["O", 0.965, 0.5072, 0.7708], ["Lu", 0.9091, 0.3875, 0.8741], ["O", 0.4485, 0.1542, 0.7172], ["O", 0.4623, 0.9901, 0.6647], ["O", 0.4696, 0.4121, 0.7836], ["O", 0.2244, 0.8523, 0.9566], ["Lu", 0.9687, 0.5904, 0.8153], ["O", 0.9852, 0.5639, 0.9081], ["O", 0.9816, 0.4892, 0.9642], ["Lu", 0.9836, 0.7796, 0.6951], ["Lu", 0.2205, 0.9591, 0.8092], ["Lu", 0.1467, 0.5308, 0.9353], ["O", 0.8464, 0.6577, 0.9591], ["O", 0.861, 0.1643, 0.7839], ["Lu", 0.4131, 0.812, 0.8133], ["O", 0.3274, 0.1631, 0.9609], ["O", 0.9988, 0.4978, 0.6623], ["O", 0.9936, 0.0362, 0.666], ["O", 0.1487, 0.3454, 0.9583], ["O", 0.8975, 0.9979, 0.8445], ["O", 0.8295, 0.5096, 0.8532], ["O", 0.3184, 0.3406, 0.7164], ["O", 0.8527, 0.1559, 0.9596], ["O", 0.8258, 0.8519, 0.7135], ["Hf", 0.3805, 0.8651, 0.9269], ["O", 0.0343, 0.7927, 0.8347], ["Hf", 0.3159, 0.9984, 0.6912], ["O", 0.5146, 0.4262, 0.8433], ["O", 0.7931, 0.61, 0.7928], ["Hf", 0.4998, 0.275, 0.8088], ["Hf", 0.5165, 0.6606, 0.9292], ["O", 0.3246, 0.1481, 0.8391], ["Lu", 0.1496, 0.6944, 0.7472], ["O", 0.5334, 0.9953, 0.9595], ["Hf", 0.8319, 0.3735, 0.6889], ["Lu", 0.8328, 0.0552, 0.6932], ["Lu", 0.1579, 0.4885, 0.6877], ["Hf", 0.6217, 0.8502, 0.7552], ["O", 0.2165, 0.769, 0.7905], ["O", 0.3218, 0.1714, 0.6669], ["O", 0.6552, 0.3313, 0.9626], ["Lu", 0.2572, 0.5387, 0.8665], ["O", 0.2728, 0.9282, 0.8993], ["O", 0.5911, 0.1974, 0.8418], ["O", 0.3152, 0.8486, 0.7181], ["O", 0.3238, 0.6596, 0.6649], ["O", 0.1966, 0.533, 0.7344], ["Lu", 0.3387, 0.4665, 0.7546], ["Hf", 0.7126, 0.1402, 0.8143], ["Lu", 0.9921, 0.3333, 0.7547], ["O", 0.9994, 0.8357, 0.9066], ["O", 0.6759, 0.4776, 0.9133], ["Lu", 0.6855, 0.5565, 0.8711], ["O", 0.1852, 0.3401, 0.8463], ["O", 0.4972, 0.5106, 0.9595], ["Lu", 0.4707, 0.8303, 0.6904], ["O", 0.9566, 0.3152, 0.7083], ["O", 0.3596, 0.6789, 0.9556], ["O", 0.833, 0.0405, 0.9056], ["O", 0.1645, 0.3261, 0.6646], ["O", 0.7821, 0.8593, 0.7754], ["Hf", 0.8539, 0.8129, 0.9348], ["O", 0.1452, 0.9948, 0.7127], ["Hf", 0.8129, 0.543, 0.7503], ["O", 0.944, 0.5748, 0.7121], ["O", 0.6682, 0.2739, 0.7887], ["O", 0.1568, 0.3413, 0.7797], ["Hf", 0.4327, 0.0771, 0.8693]]}, "structure_after_r2scan": {"lattice_angstrom": [[9.567, 5.524, 0.0], [-9.567, 5.524, 0.0], [0.0, 0.0, 44.948]], "sites_fractional": [["Ga", 0.9983, 0.5018, 0.6214], ["Ga", 0.1622, 0.8348, 0.6236], ["Ga", 0.9967, 0.0057, 0.6253], ["Ga", 0.164, 0.3324, 0.6235], ["Ga", 0.3302, 0.6673, 0.6239], ["Ga", 0.3305, 0.1688, 0.6243], ["Ga", 0.4986, 0.503, 0.6261], ["Ga", 0.6644, 0.8379, 0.6242], ["Ga", 0.4953, 0.0025, 0.6238], ["Ga", 0.6623, 0.3356, 0.6241], ["Ga", 0.8291, 0.6698, 0.6236], ["Ga", 0.8268, 0.1716, 0.6239], ["N", 0.1656, 0.6702, 0.6093], ["N", 0.3291, 0.0025, 0.6097], ["N", 0.165, 0.1673, 0.6098], ["N", 0.3321, 0.5007, 0.6104], ["N", 0.4971, 0.8356, 0.6102], ["N", 0.4962, 0.3361, 0.6106], ["N", 0.6623, 0.6699, 0.6101], ["N", 0.83, 0.0044, 0.6104], ["N", 0.6597, 0.1688, 0.6093], ["N", 0.8299, 0.5029, 0.6097], ["N", 0.996, 0.8379, 0.6102], ["N", 0.998, 0.3331, 0.6092], ["Ga", 0.1672, 0.6676, 0.5662], ["Ga", 0.333, 0.0006, 0.5665], ["Ga", 0.1665, 0.1664, 0.5665], ["Ga", 0.3338, 0.5, 0.5669], ["Ga", 0.4998, 0.8337, 0.5667], ["Ga", 0.4994, 0.3339, 0.5669], ["Ga", 0.6657, 0.6669, 0.5668], ["Ga", 0.8331, 0.0005, 0.5669], ["Ga", 0.6656, 0.1669, 0.5663], ["Ga", 0.8325, 0.5004, 0.5663], ["Ga", 0.9995, 0.8343, 0.5668], ["Ga", 0.9999, 0.3327, 0.5661], ["N", 0.0, 0.5, 0.5522], ["N", 0.1667, 0.8333, 0.5522], ["N", 0.0, 0.0, 0.5522], ["N", 0.1667, 0.3333, 0.5522], ["N", 0.3333, 0.6667, 0.5522], ["N", 0.3333, 0.1667, 0.5522], ["N", 0.5, 0.5, 0.5522], ["N", 0.6667, 0.8333, 0.5522], ["N", 0.5, 0.0, 0.5522], ["N", 0.6667, 0.3333, 0.5522], ["N", 0.8333, 0.6667, 0.5522], ["N", 0.8333, 0.1667, 0.5522], ["Ga", 0.0, 0.5, 0.5087], ["Ga", 0.1667, 0.8333, 0.5087], ["Ga", 0.0, 0.0, 0.5087], ["Ga", 0.1667, 0.3333, 0.5087], ["Ga", 0.3333, 0.6667, 0.5087], ["Ga", 0.3333, 0.1667, 0.5087], ["Ga", 0.5, 0.5, 0.5087], ["Ga", 0.6667, 0.8333, 0.5087], ["Ga", 0.5, 0.0, 0.5087], ["Ga", 0.6667, 0.3333, 0.5087], ["Ga", 0.8333, 0.6667, 0.5087], ["Ga", 0.8333, 0.1667, 0.5087], ["N", 0.1667, 0.6667, 0.4944], ["N", 0.3333, 1.0, 0.4944], ["N", 0.1667, 0.1667, 0.4944], ["N", 0.3333, 0.5, 0.4944], ["N", 0.5, 0.8333, 0.4944], ["N", 0.5, 0.3333, 0.4944], ["N", 0.6667, 0.6667, 0.4944], ["N", 0.8333, 1.0, 0.4944], ["N", 0.6667, 0.1667, 0.4944], ["N", 0.8333, 0.5, 0.4944], ["N", 0.0, 0.8333, 0.4944], ["N", 1.0, 0.3333, 0.4944], ["Ga", 0.1667, 0.6667, 0.4509], ["Ga", 0.3333, 1.0, 0.4509], ["Ga", 0.1667, 0.1667, 0.4509], ["Ga", 0.3333, 0.5, 0.4509], ["Ga", 0.5, 0.8333, 0.4509], ["Ga", 0.5, 0.3333, 0.4509], ["Ga", 0.6667, 0.6667, 0.4509], ["Ga", 0.8333, 1.0, 0.4509], ["Ga", 0.6667, 0.1667, 0.4509], ["Ga", 0.8333, 0.5, 0.4509], ["Ga", 0.0, 0.8333, 0.4509], ["Ga", 1.0, 0.3333, 0.4509], ["N", 0.0, 0.5, 0.4366], ["N", 0.1667, 0.8333, 0.4366], ["N", 0.0, 0.0, 0.4366], ["N", 0.1667, 0.3333, 0.4366], ["N", 0.3333, 0.6667, 0.4366], ["N", 0.3333, 0.1667, 0.4366], ["N", 0.5, 0.5, 0.4366], ["N", 0.6667, 0.8333, 0.4366], ["N", 0.5, 0.0, 0.4366], ["N", 0.6667, 0.3333, 0.4366], ["N", 0.8333, 0.6667, 0.4366], ["N", 0.8333, 0.1667, 0.4366], ["Ga", 0.0, 0.5, 0.3931], ["Ga", 0.1667, 0.8333, 0.3931], ["Ga", 0.0, 0.0, 0.3931], ["Ga", 0.1667, 0.3333, 0.3931], ["Ga", 0.3333, 0.6667, 0.3931], ["Ga", 0.3333, 0.1667, 0.3931], ["Ga", 0.5, 0.5, 0.3931], ["Ga", 0.6667, 0.8333, 0.3931], ["Ga", 0.5, 0.0, 0.3931], ["Ga", 0.6667, 0.3333, 0.3931], ["Ga", 0.8333, 0.6667, 0.3931], ["Ga", 0.8333, 0.1667, 0.3931], ["N", 0.1667, 0.6667, 0.3789], ["N", 0.3333, 1.0, 0.3789], ["N", 0.1667, 0.1667, 0.3789], ["N", 0.3333, 0.5, 0.3789], ["N", 0.5, 0.8333, 0.3789], ["N", 0.5, 0.3333, 0.3789], ["N", 0.6667, 0.6667, 0.3789], ["N", 0.8333, 1.0, 0.3789], ["N", 0.6667, 0.1667, 0.3789], ["N", 0.8333, 0.5, 0.3789], ["N", 0.0, 0.8333, 0.3789], ["N", 1.0, 0.3333, 0.3789], ["H", 0.3333, 1.0, 0.3562], ["H", 0.1667, 0.1667, 0.3562], ["H", 0.3333, 0.5, 0.3562], ["H", 0.5, 0.8333, 0.3562], ["H", 0.6667, 0.6667, 0.3562], ["H", 0.6667, 0.1667, 0.3562], ["H", 0.8333, 0.5, 0.3562], ["H", 0.0, 0.8333, 0.3562], ["H", 1.0, 0.3333, 0.3562], ["Ga", 0.0002, 0.4958, 0.0043], ["Ga", 0.1791, 0.8334, 0.9969], ["Ga", 0.0038, 0.999, 0.9987], ["Ga", 0.1678, 0.3325, 0.9992], ["Ga", 0.3418, 0.6669, 0.9988], ["Ga", 0.334, 0.1629, 0.0011], ["Ga", 0.5036, 0.5004, 0.001], ["Ga", 0.6725, 0.8289, 0.9992], ["Ga", 0.5076, 0.9988, 1.0], ["Ga", 0.6658, 0.3288, 0.003], ["Ga", 0.8375, 0.6622, 0.0005], ["Ga", 0.8398, 0.165, 0.0002], ["N", 0.1736, 0.6662, 0.0134], ["N", 0.3403, 0.9984, 0.0142], ["N", 0.1665, 0.1652, 0.0138], ["N", 0.3348, 0.4987, 0.0138], ["N", 0.5063, 0.8304, 0.0138], ["N", 0.4991, 0.3318, 0.0152], ["N", 0.6723, 0.6642, 0.0148], ["N", 0.8371, 0.9957, 0.0139], ["N", 0.6726, 0.1642, 0.0147], ["N", 0.8333, 0.4975, 0.016], ["N", 0.0087, 0.8328, 0.0121], ["N", 0.0028, 0.3294, 0.0156], ["Ga", 0.1689, 0.6682, 0.0573], ["Ga", 0.3342, 0.9994, 0.0574], ["Ga", 0.166, 0.1666, 0.0574], ["Ga", 0.3329, 0.4999, 0.0574], ["Ga", 0.5009, 0.8327, 0.0574], ["Ga", 0.4994, 0.3333, 0.0582], ["Ga", 0.6675, 0.6666, 0.0578], ["Ga", 0.8338, 0.9991, 0.0573], ["Ga", 0.6675, 0.1658, 0.0579], ["Ga", 0.8328, 0.5002, 0.0588], ["Ga", 0.0019, 0.8338, 0.0567], ["Ga", 0.0003, 0.3319, 0.0583], ["N", 0.0, 0.5, 0.072], ["N", 0.1667, 0.8333, 0.072], ["N", 0.0, 0.0, 0.072], ["N", 0.1667, 0.3333, 0.072], ["N", 0.3333, 0.6667, 0.072], ["N", 0.3333, 0.1667, 0.072], ["N", 0.5, 0.5, 0.072], ["N", 0.6667, 0.8333, 0.072], ["N", 0.5, 0.0, 0.072], ["N", 0.6667, 0.3333, 0.072], ["N", 0.8333, 0.6667, 0.072], ["N", 0.8333, 0.1667, 0.072], ["Ga", 0.0, 0.5, 0.1156], ["Ga", 0.1667, 0.8333, 0.1156], ["Ga", 0.0, 0.0, 0.1156], ["Ga", 0.1667, 0.3333, 0.1156], ["Ga", 0.3333, 0.6667, 0.1156], ["Ga", 0.3333, 0.1667, 0.1156], ["Ga", 0.5, 0.5, 0.1156], ["Ga", 0.6667, 0.8333, 0.1156], ["Ga", 0.5, 0.0, 0.1156], ["Ga", 0.6667, 0.3333, 0.1156], ["Ga", 0.8333, 0.6667, 0.1156], ["Ga", 0.8333, 0.1667, 0.1156], ["N", 0.1667, 0.6667, 0.1298], ["N", 0.3333, 1.0, 0.1298], ["N", 0.1667, 0.1667, 0.1298], ["N", 0.3333, 0.5, 0.1298], ["N", 0.5, 0.8333, 0.1298], ["N", 0.5, 0.3333, 0.1298], ["N", 0.6667, 0.6667, 0.1298], ["N", 0.8333, 1.0, 0.1298], ["N", 0.6667, 0.1667, 0.1298], ["N", 0.8333, 0.5, 0.1298], ["N", 0.0, 0.8333, 0.1298], ["N", 1.0, 0.3333, 0.1298], ["Ga", 0.1667, 0.6667, 0.1733], ["Ga", 0.3333, 1.0, 0.1733], ["Ga", 0.1667, 0.1667, 0.1733], ["Ga", 0.3333, 0.5, 0.1733], ["Ga", 0.5, 0.8333, 0.1733], ["Ga", 0.5, 0.3333, 0.1733], ["Ga", 0.6667, 0.6667, 0.1733], ["Ga", 0.8333, 1.0, 0.1733], ["Ga", 0.6667, 0.1667, 0.1733], ["Ga", 0.8333, 0.5, 0.1733], ["Ga", 0.0, 0.8333, 0.1733], ["Ga", 1.0, 0.3333, 0.1733], ["N", 0.0, 0.5, 0.1876], ["N", 0.1667, 0.8333, 0.1876], ["N", 0.0, 0.0, 0.1876], ["N", 0.1667, 0.3333, 0.1876], ["N", 0.3333, 0.6667, 0.1876], ["N", 0.3333, 0.1667, 0.1876], ["N", 0.5, 0.5, 0.1876], ["N", 0.6667, 0.8333, 0.1876], ["N", 0.5, 0.0, 0.1876], ["N", 0.6667, 0.3333, 0.1876], ["N", 0.8333, 0.6667, 0.1876], ["N", 0.8333, 0.1667, 0.1876], ["Ga", 0.0, 0.5, 0.2311], ["Ga", 0.1667, 0.8333, 0.2311], ["Ga", 0.0, 0.0, 0.2311], ["Ga", 0.1667, 0.3333, 0.2311], ["Ga", 0.3333, 0.6667, 0.2311], ["Ga", 0.3333, 0.1667, 0.2311], ["Ga", 0.5, 0.5, 0.2311], ["Ga", 0.6667, 0.8333, 0.2311], ["Ga", 0.5, 0.0, 0.2311], ["Ga", 0.6667, 0.3333, 0.2311], ["Ga", 0.8333, 0.6667, 0.2311], ["Ga", 0.8333, 0.1667, 0.2311], ["N", 0.1667, 0.6667, 0.2454], ["N", 0.3333, 1.0, 0.2454], ["N", 0.1667, 0.1667, 0.2454], ["N", 0.3333, 0.5, 0.2454], ["N", 0.5, 0.8333, 0.2454], ["N", 0.5, 0.3333, 0.2454], ["N", 0.6667, 0.6667, 0.2454], ["N", 0.8333, 1.0, 0.2454], ["N", 0.6667, 0.1667, 0.2454], ["N", 0.8333, 0.5, 0.2454], ["N", 0.0, 0.8333, 0.2454], ["N", 1.0, 0.3333, 0.2454], ["H", 0.3333, 1.0, 0.2681], ["H", 0.1667, 0.1667, 0.2681], ["H", 0.3333, 0.5, 0.2681], ["H", 0.5, 0.8333, 0.2681], ["H", 0.6667, 0.6667, 0.2681], ["H", 0.6667, 0.1667, 0.2681], ["H", 0.8333, 0.5, 0.2681], ["H", 0.0, 0.8333, 0.2681], ["H", 1.0, 0.3333, 0.2681], ["Hf", 0.694, 0.0687, 0.9287], ["Lu", 0.5734, 0.1275, 0.7505], ["O", 0.6876, 0.803, 0.9586], ["Lu", 0.9922, 0.9565, 0.7491], ["O", 0.1551, 0.8436, 0.6643], ["O", 0.4084, 0.4929, 0.8999], ["O", 0.6509, 0.9944, 0.7237], ["O", 0.7078, 0.7229, 0.8433], ["Lu", 0.5242, 0.3497, 0.6988], ["Lu", 0.5443, 0.5821, 0.8129], ["O", 0.8217, 0.6875, 0.6644], ["O", 0.0226, 0.1379, 0.7253], ["O", 0.5756, 0.9639, 0.7826], ["O", 0.6646, 0.3456, 0.6652], ["O", 0.4174, 0.6409, 0.8375], ["O", 0.7175, 0.3367, 0.7281], ["Hf", 0.0239, 0.1945, 0.9273], ["O", 0.6731, 0.5503, 0.7222], ["O", 0.5308, 0.7059, 0.7203], ["O", 0.0945, 0.5575, 0.8504], ["Hf", 0.7357, 0.895, 0.8683], ["O", 0.0711, 0.0089, 0.7944], ["O", 0.5534, 0.8403, 0.9127], ["Lu", 0.1935, 0.0139, 0.9278], ["Lu", 0.4881, 0.3307, 0.9371], ["O", 0.7873, 0.2738, 0.9147], ["O", 0.4041, 0.0988, 0.7832], ["O", 0.3339, 0.8946, 0.8437], ["O", 0.5348, 0.0434, 0.9031], ["O", 0.8872, 0.2394, 0.8393], ["Lu", 0.3206, 0.2875, 0.8713], ["O", 0.5246, 0.5147, 0.6672], ["Lu", 0.1045, 0.7354, 0.8783], ["O", 0.8018, 0.1845, 0.6638], ["Lu", 0.8878, 0.8264, 0.8141], ["Hf", 0.6665, 0.6839, 0.6915], ["O", 0.0731, 0.3635, 0.9022], ["O", 0.7048, 0.7275, 0.9022], ["O", 0.0043, 0.9942, 0.9557], ["O", 0.6608, 0.8472, 0.6663], ["O", 0.991, 0.7546, 0.7469], ["Hf", 0.1703, 0.1796, 0.6933], ["O", 0.4775, 0.6784, 0.7787], ["O", 0.628, 0.949, 0.8415], ["O", 0.4063, 0.1941, 0.8996], ["O", 0.1511, 0.158, 0.9047], ["Lu", 0.0423, 0.1882, 0.8164], ["O", 0.2658, 0.6788, 0.9019], ["Hf", 0.8218, 0.4573, 0.9366], ["O", 0.9686, 0.4976, 0.7699], ["Lu", 0.9077, 0.3759, 0.8741], ["O", 0.45, 0.1458, 0.7175], ["O", 0.4642, 0.985, 0.6645], ["O", 0.4782, 0.4052, 0.7838], ["O", 0.2251, 0.8487, 0.9565], ["Lu", 0.9734, 0.58, 0.815], ["O", 0.9831, 0.5557, 0.9079], ["O", 0.979, 0.4817, 0.9643], ["Lu", 0.9871, 0.7735, 0.6951], ["Lu", 0.2267, 0.9524, 0.8093], ["Lu", 0.1449, 0.5234, 0.9355], ["O", 0.8461, 0.6521, 0.9586], ["O", 0.8689, 0.1578, 0.7843], ["Lu", 0.4191, 0.8043, 0.8136], ["O", 0.326, 0.1604, 0.9609], ["O", 0.9997, 0.4918, 0.6619], ["O", 0.9993, 0.041, 0.6657], ["O", 0.149, 0.3396, 0.9582], ["O", 0.904, 0.9892, 0.8443], ["O", 0.8305, 0.4976, 0.8521], ["O", 0.3291, 0.3372, 0.7165], ["O", 0.8523, 0.1482, 0.9596], ["O", 0.8335, 0.8522, 0.7126], ["Hf", 0.3804, 0.8581, 0.927], ["O", 0.039, 0.7833, 0.8341], ["Hf", 0.3182, 0.9937, 0.6911], ["O", 0.5204, 0.4171, 0.8439], ["O", 0.8011, 0.6049, 0.7925], ["Hf", 0.5073, 0.2674, 0.8092], ["Hf", 0.5177, 0.6541, 0.9292], ["O", 0.3305, 0.1409, 0.839], ["Lu", 0.1548, 0.687, 0.7475], ["O", 0.5336, 0.9885, 0.9597], ["Hf", 0.8333, 0.3682, 0.6889], ["Lu", 0.8396, 0.0558, 0.6938], ["Lu", 0.1596, 0.4869, 0.688], ["Hf", 0.628, 0.845, 0.7555], ["O", 0.2233, 0.7618, 0.7905], ["O", 0.327, 0.1683, 0.6667], ["O", 0.6522, 0.3261, 0.9625], ["Lu", 0.2572, 0.5294, 0.8671], ["O", 0.2731, 0.9182, 0.8988], ["O", 0.596, 0.1876, 0.8421], ["O", 0.314, 0.84, 0.7173], ["O", 0.326, 0.6581, 0.6649], ["O", 0.2021, 0.5249, 0.7347], ["Lu", 0.3471, 0.461, 0.7547], ["Hf", 0.7183, 0.1324, 0.8147], ["Lu", 0.0022, 0.3234, 0.7547], ["O", 0.9999, 0.8303, 0.9059], ["O", 0.6748, 0.4661, 0.9125], ["Lu", 0.6934, 0.5511, 0.8709], ["O", 0.1905, 0.3325, 0.8465], ["O", 0.5011, 0.509, 0.96], ["Lu", 0.475, 0.8275, 0.6909], ["O", 0.9549, 0.3077, 0.7085], ["O", 0.3584, 0.6719, 0.9559], ["O", 0.8354, 0.031, 0.9057], ["O", 0.1711, 0.3275, 0.6649], ["O", 0.7899, 0.8545, 0.7744], ["Hf", 0.8569, 0.8093, 0.9345], ["O", 0.1478, 0.9914, 0.7118], ["Hf", 0.8191, 0.5398, 0.7502], ["O", 0.948, 0.5675, 0.7115], ["O", 0.6759, 0.2673, 0.7889], ["O", 0.1672, 0.3327, 0.7798], ["Hf", 0.4347, 0.068, 0.8694]]}, "definitions": "The barrier for holes is the channel's valence edge less the insulator's, and that for electrons is the insulator's conduction edge less the channel's. By our own rule, the glass's valence edge passes over one filled level for every 20 anions, which in oxides usually puts it 0.2 to 0.7 eV under the highest, and with nitrogen can put it further. Its conduction edge passes over up to as many empty levels that are spread over fewer than ten atoms.", "run_times": ["r²SCAN and HSE06 on the channel's crystal (4 atoms): 11 s on 16 vCPUs (Intel Xeon).", "melt, quench and vibrations of the glass with PET-MAD, 6 runs (100 atoms): 802 to 2,459 s each on 4 vCPUs (AMD EPYC, Intel Xeon).", "r²SCAN relaxation of the glass in the DFT code, 6 runs (100 atoms): 133 to 965 s each on 16 vCPUs (AMD EPYC, Intel Xeon).", "levels of the glass in the DFT code, once with HSE06 and twice with dielectric-dependent PBE0, 6 runs (100 atoms): 491 to 914 s each on 16 vCPUs (AMD EPYC).", "melt and quench of the insulator on the channel with PET-MAD, 10 runs (285 atoms): 1,176 to 3,725 s each on 16 vCPUs (AMD EPYC, Intel Xeon).", "r²SCAN relaxation of the stack in the DFT code, 10 runs (375 atoms): 430 to 641 s each on 16 vCPUs (AMD EPYC, Intel Xeon)."]}